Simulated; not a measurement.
{"material": "amorphous As₂₆S₇₄", "nominal_atomic_percent": {"As": 26.0, "S": 74.0}, "how_its_cells_were_made": "A learned potential (a NEP) cooled 6 melts of about 100 atoms (starting temperature 1200 K) at 0.7 K/ps, under 0.3 GPa, and another, PET-MAD, annealed them. VASP, in r²SCAN+rVV10 without spin, then relaxed each glass's atoms and volume at 0 K. The melts were cooled under a load, which was chosen to bring six trial glasses near their measured densities. So fast a quench leaves more disorder than a real glass has, and the composition may really crystallise or unmix.", "cells": 6, "density": {"method": "The volume that VASP's r²SCAN+rVV10 gave after the learned potential's quench.", "known_error": "It was about 4% under the measured density in 32 chalcogenide glasses and films.", "g_per_cm3": 2.71}, "thermal_conductivity": {"method": "Calculated by the harmonic theory of Allen and Feldman, in r²SCAN+rVV10 without spin, by our plane-wave PAW DFT code. That relaxed each cell's atoms again at its volume, to 0.003 eV/Å, and found its force constants by perturbation theory, at 300 eV and Γ. They were interpolated to 4×4×4 wavevectors, with the long-ranged forces of the Born charges. Those forces are left out in cells 2 and 5, where the filled and empty levels at that k-point, which may be a defect's, lie within 0.5 eV, and the levels there are smeared by 0.05 eV. A mode's diffusivity sums its couplings to the others by the heat flux, and we gave that sum's delta function a Gaussian's standard deviation of 0.57 to 0.59 meV, which is four spacings of the lower half of the modes. The modes have Bose–Einstein statistics, and the structure is frozen at every temperature. Anharmonicity, the long free paths of sound waves, any electrons' heat and a film's interfaces are left out.", "known_error": "It usually reads low, and it failed its check on changes. For about 35 chalcogenide glasses and films at room temperature, it gave a median of about 0.75 of the measured value, and 0.6 to 1.15 for eight in ten. Most bulk selenides read about 0.7, as did Ge₂Sb₂Te₅, the best-measured film, while one laboratory's films and two Te-rich glasses mostly read high. It followed the changes among bulk Ge–Ga–Se glasses, but among like tellurides it did worse than assuming none. Other temperatures are unchecked, and many such glasses soften or crystallise below 600 K.", "numerical_tests": "In tests on about ten chalcogenide cells, another k-point moved the value at 300 K by up to 4%, and the recommended 500 eV by about 1% at most. Leaving out the Born charges' forces lowered it by 2 to 6%. VASP's force constants, with our own sum, gave 7% more in one cell. Twice the atoms moved GeSe₂'s by −1 ± 3%.", "cautions": ["Some of these results are doubtful; see the notes after them."], "at_300_k_w_per_m_k": 0.174, "its_standard_error_over_the_cells": 0.004, "by_cell_at_300_k_w_per_m_k": {"1": 0.181, "2": 0.164, "3": 0.17, "4": 0.17, "5": 0.168, "6": 0.193}, "thermal_diffusivity_at_300_k_mm2_per_s": 0.125, "by_temperature_w_per_m_k": {"100 K": 0.15, "150 K": 0.163, "200 K": 0.169, "250 K": 0.172, "300 K": 0.174, "400 K": 0.176, "500 K": 0.177, "600 K": 0.178}, "notes_on_the_results": {"cautions": ["In cell 4, some interpolated modes away from Γ are imaginary, and are left out."]}}, "minimum_thermal_conductivity": {"method": "Cahill and Pohl's formula, for comparison, with the speeds of sound from Voigt's averages of VASP's r²SCAN+rVV10 elastic constants. For those a learned potential proposed how the ions follow a strain.", "known_error": "It reads high. For about 35 chalcogenides, the value at 300 K was a median 1.3 times the measured one, and 1.1 to 2.1 for eight in ten. Such cells' Young's moduli average about 14% under the measured ones, so the speeds are probably a little low.", "longitudinal_and_transverse_speeds_km_per_s": [2.56, 1.36], "at_300_k_w_per_m_k": 0.32, "at_high_temperature_w_per_m_k": 0.33}, "thermodynamics": {"method": "Our harmonic sums over the same r²SCAN+rVV10 modes of our DFT code, at constant volume.", "known_error": "They weren't checked against measurements. They leave out anharmonicity, expansion, the glass transition and the configurational entropy.", "heat_capacity_j_per_g_k": {"100 K": 0.315, "150 K": 0.403, "200 K": 0.459, "250 K": 0.493, "300 K": 0.515, "400 K": 0.54, "500 K": 0.553, "600 K": 0.56}, "vibrational_entropy_at_300_k_j_per_k_and_mole_of_atoms": 33.6, "zero_point_energy_mev_per_atom": 39.5}, "vibrations": {"method": "Our sums over the same harmonic r²SCAN+rVV10 modes and Allen–Feldman diffusivities of our DFT code, with the cells pooled. A participation ratio is 1 where all atoms share a mode's energy equally.", "known_error": "They weren't checked against measurements. In four cells of various glasses, VASP's wavenumbers agreed within about 5 cm⁻¹ (root mean square). So small a cell describes the lowest band poorly, and overstates a localised mode's participation ratio.", "columns": ["per cent of the modes", "their mean diffusivity in mm²/s", "per cent of the conductivity at 300 K", "their mean participation ratio at Γ", "per cent of the infrared intensity at Γ, by the Born charges of cells 1, 3, 4 and 6"], "by_wavenumber_per_cm": {"0 to 50": [11.6, 0.372, 38.6, 0.46, 0.7], "50 to 100": [17.9, 0.199, 31.8, 0.45, 2.6], "100 to 150": [14.1, 0.125, 15.4, 0.38, 4.5], "150 to 200": [11.5, 0.07, 6.8, 0.26, 6.0], "200 to 250": [6.6, 0.02, 1.1, 0.12, 5.2], "250 to 300": [5.4, 0.023, 0.9, 0.07, 23.9], "300 to 350": [11.0, 0.042, 3.4, 0.14, 36.2], "350 to 400": [10.8, 0.024, 1.8, 0.12, 13.3], "400 to 450": [3.4, 0.003, 0.1, 0.04, 3.5], "450 to 500": [5.0, 0.003, 0.1, 0.04, 2.4], "500 to 550": [2.3, 0.001, 0.0, 0.03, 1.0], "550 to 600": [0.1, 0.0, 0.0, 0.02, 0.2], "600 to 650": [0.1, 0.001, 0.0, 0.02, 0.7]}}, "dielectric_response": {"method": "Perturbation theory in r²SCAN+rVV10 by our DFT code, on one shifted k-point, with the ions' part from the harmonic modes at Γ. One soft mode can dominate that part in a cell, so these are medians over cells 1, 3, 4 and 6.", "known_error": "These weren't checked against measurements, and defect levels in a quenched cell's gap can inflate them. In 99 chalcogenide cells the electronic constant was a median 6% above that of a method in VASP, and the static one 9%.", "electronic_dielectric_constant": 5.86, "static_dielectric_constant": 7.98, "mean_born_charges_e": {"As": 1.87, "S": -0.66}}, "run_times": ["r²SCAN+rVV10 relaxation, perturbation theory with a field and Allen–Feldman sums in our DFT code, 4 runs (100 atoms): 542 to 692 s each on 16 vCPUs (AMD EPYC).", "r²SCAN+rVV10 relaxation, perturbation theory and Allen–Feldman sums in our DFT code, 2 runs (100 atoms): 541 to 553 s each on 16 vCPUs (AMD EPYC)."]}